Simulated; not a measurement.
{"formula": "CaRhAg", "space_group": "Imma", "property": "Bader charges", "method": {"name": "r²SCAN, with Bader's analysis of the density", "program": "our DFT code", "known_error": "In our tests on over 100 crystals, our DFT code's and VASP's mean charges of an element differed by 0.01 e in the median, and by about 0.3 e at most, in perchlorates, where our DFT code's match a calculation with all the electrons."}, "notes": ["A Bader charge is not an oxidation state: in a salt it's usually smaller, and in an alloy it also counts how the atoms share the space.", "Our own script averages the atoms' charges, and gives any maximum of the density on a bond between two like atoms of a non-metal or metalloid to those atoms.", "Electrons between the atoms, as in an electride, count as an atom's unless the density has a maximum there."], "values": {"mean_charges_e": {"Ca": 1.35, "Rh": -0.87, "Ag": -0.48}, "mean_basin_volumes_Å3": {"Ca": 13.8, "Rh": 23.1, "Ag": 21.1}}, "structure": {"cell": {"a": 5.458, "b": 5.471, "c": 7.77}, "sites": [["Ca", "4e", 0, 0.25, 0.617], ["Rh", "4c", 0.25, 0.25, 0.25], ["Ag", "4a", 0, 0, 0]], "relaxed_in": "r²SCAN", "starting_structure": "a calculated one from the Alexandria database"}, "ground_state": {"method": "r²SCAN", "program": "our DFT code", "energy_above_hull_meV_per_atom": 52, "magnetic_order": "none"}, "run_times": {"this_property": ["Our DFT code, r²SCAN single point with Bader charges (6 atoms, 9×9×9 k-mesh): 18 s on 4 vCPUs (AMD EPYC)."]}}